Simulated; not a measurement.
{"fragment": "CH2NH", "formula": "CH3N", "face": "HfN(100)", "about": "Part of a network of reactions for the thermal atomic layer deposition of HfN on itself. The slab was cut from the crystal at rev-vdW-DF2's lattice (a = 4.529 Å), and is 6.9 Å thick, with its lowest 50% of atoms held and Hf and N outermost. In rev-vdW-DF2 it had the lowest surface energy of 6 endings with the film's own formula, of 6 low-index faces that aren't polar, each in its smallest cell. In rev-vdW-DF2's tests of this slab with Cl, CO and an adatom, a finer k-mesh than the energies' moved an energy of adsorption by up to 0.02 eV (1.1%), a wider cell (where the site was the same) by 0.01 eV (0.6%), and more held layers by 0.07 eV (3.0%), where the percentages are of those energies' mean size. Its low work function can bring the program's warning of density in the vacuum, but 7.5 Å more vacuum moved the energies of NH₃, NH₂ and Br by at most 0.001 eV (0.1% of their binding). Vibrations are taken on a rigid slab, so by the reduced mass the stretch of a bond to one of its N, other than H's, can be a quarter or more too low.", "method": "Plane-wave PAW DFT. rev-vdW-DF2 made the structures and vibrations, from starts that learned potentials proposed, and r²SCAN+rVV10, optB88-vdW and RPBE are single points on those structures. optB88-vdW is close kin to rev-vdW-DF2, so their agreement shows little, and RPBE has no dispersion, so it binds large fragments too weakly. A star marks what is adsorbed. Each fragment is alone in its cell on a clean face, where a film that grows is crowded and rough. Energies are electronic, with no zero-point energy unless they say so. The slab is Hf40N40, with its lowest 40 atoms held, in a cell of 1.03 nm² by 25 Å, with a dipole correction. Its k-mesh is 2×2 shifted for structures and 3×3 for energies, which are extrapolated from a Gaussian smearing of 0.2 eV. Each energy had a search for lower electronic states. rev-vdW-DF2's also tested for a magnet, and the other methods have spin only where it found one. Free molecules and solids were relaxed in rev-vdW-DF2 too, in cells and meshes of their own, and each method has one cutoff for them and the slab. Atoms count as bonded within 1.22 times the sum of their covalent radii plus 0.1 Å, and hollows of different stacking aren't told apart. Wavenumbers are with the slab held still, so by the reduced mass the stretch of a bond to one of its atoms is too low, by up to about half where that atom is much the lighter.", "search": "The learned potential PET-MAD relaxed 40 starts, which were made by docking it at random sites. It then tried 16 changes to the lowest. Another learned potential relaxed 96 more starts. DFT relaxed 4 of the proposed structures.", "known_errors": ["Against 9 binding energies of H, O and small molecules on Ru, Rh and Ir, derived from measurements, the mean absolute error was 0.33 eV (29% of the mean size) in rev-vdW-DF2, 0.49 (43%) in r²SCAN+rVV10, 0.33 (29%) in optB88-vdW and 0.29 (25%) in RPBE. In rev-vdW-DF2, all of them were too strong. RPBE's error is mostly that of NH₃ and two alkanes, which it binds too weakly or not at all. In rev-vdW-DF2, 7 differences between them of over 0.2 eV (0.61 on average) were 25% off, and 100% had the right sign. So rev-vdW-DF2 missed our pass mark (0.2 eV and 25%, with differences under 50% off and 85% right in sign). Trends between faces are barely tested. No measured case had a halogen, a precursor or a large ligand, or was on Mo or a compound.", "A random 75 early fragments were searched again, about three times as hard and from another seed. In rev-vdW-DF2 that found a state over 0.1 eV lower (3% of a mean formation energy) in 6 of them, by at most 0.8 eV. The larger ones among them had had about 50 to 65 starts on PET-MAD, where later ones have 112."], "adsorption_energy_eV": {"reaction": "CH2NH(g) → CH2NH*", "rev-vdW-DF2": -1.98, "r²SCAN+rVV10": -2.45, "optB88-vdW": -2.14, "RPBE": -1.45, "range": "1.00 eV, 50% of their mean size (0.47 eV without RPBE)", "signs": "agree"}, "formation_energy_eV": {"reaction": "CH4(g) + NH3(g) → CH2NH* + 2 H2(g)", "rev-vdW-DF2": 0.43, "r²SCAN+rVV10": 0.23, "optB88-vdW": 0.21, "RPBE": 1.0, "range": "0.79 eV, 169% of their mean size (0.22 eV without RPBE)", "signs": "agree"}, "desorption": {"about": "Whole, by detailed balance with an ideal gas, assuming that every collision sticks with no barrier, on 15 sites a nm². It may react sooner. The adsorbate's atoms vibrate harmonically on a rigid slab, with imaginary modes and those under 50 cm⁻¹ raised to that, which understates the entropy of what is loosely bound.", "°C": [200, 300, 400], "rev-vdW-DF2_zero_point_change_on_adsorbing_eV": 0.0, "free_energy_of_adsorption_at_10_Pa_eV": {"rev-vdW-DF2": [-0.74, -0.49, -0.23], "r²SCAN+rVV10": [-1.22, -0.96, -0.71], "optB88-vdW": [-0.91, -0.65, -0.4], "RPBE": [-0.22, 0.04, 0.29]}, "log10_rate_constant_per_s": {"rev-vdW-DF2": [-3.7, -0.1, 2.3], "r²SCAN+rVV10": [-8.8, -4.3, -1.2], "optB88-vdW": [-5.5, -1.6, 1.1], "RPBE": [1.8, 4.5, 6.3], "range": [10.6, 8.8, 7.5], "range_without_RPBE": [5.1, 4.2, 3.5]}}, "in_rev-vdW-DF2": {"bonded": "C to 1 Hf; N to 1 Hf", "bonds_to_the_slab_Å": {"C1–Hf(s)": [2.35], "N4–Hf(s)": [2.05]}, "own_bonds_Å": {"C1–H2": 1.11, "C1–H3": 1.11, "C1–N4": 1.48, "N4–H5": 1.02}, "bader_charge_e": -1.1, "bader_charges_e": {"C1": -0.11, "H2": -0.06, "H3": -0.05, "N4": -1.2, "H5": 0.32}, "work_function_eV": {"clean": 2.87, "with_it": 3.1}, "d_band_centre_of_the_bonded_atoms_when_clean_eV": 1.44, "largest_move_of_a_slab_atom_Å": 0.34, "wavenumbers_cm-1": "126 185 193 371 417 475 534 900 1018 1112 1224 1374 2787 2815 3380", "poses_and_their_eV_above_it_on_the_structures_mesh": [["C to 1 Hf; N to 1 Hf", 0.0], ["C to 1 Hf; N to 2 Hf", 0.19], ["N to 1 Hf", 0.61]], "structure_Å": "C1 0.00 0.00 2.20; H2 0.62 -0.74 2.76; H3 0.06 0.95 2.78; N4 -1.41 -0.46 2.13; H5 -1.84 -0.61 3.05; Hf(s) 0.96 0.33 0.08; Hf(s) -2.03 -0.67 0.19"}, "run_times": ["a search for a fragment's poses with the learned potential PET-MAD (85 atoms): 113 s on 16 vCPUs (Intel Xeon).", "relaxations with a learned potential, and not DFT (85 atoms): 9 s on one shared H100.", "rev-vdW-DF2 relaxation of a slab, 5 runs (80 to 85 atoms): 41 to 416 s each on 16 vCPUs (AMD EPYC, Intel Xeon).", "rev-vdW-DF2 single point on a slab, with a search for lower electronic states, 3 runs (80 to 85 atoms): 50 to 641 s each on 16 vCPUs (AMD EPYC, Intel Xeon).", "r²SCAN+rVV10 single point on a slab, with a search for lower electronic states, 2 runs (80 to 85 atoms): 185 to 323 s each on 16 vCPUs (AMD EPYC).", "optB88-vdW single point on a slab, with a search for lower electronic states, 2 runs (80 to 85 atoms): 68 to 122 s each on 16 vCPUs (AMD EPYC).", "RPBE single point on a slab, with a search for lower electronic states, 2 runs (80 to 85 atoms): 60 to 75 s each on 16 vCPUs (AMD EPYC).", "rev-vdW-DF2 force constants of an adsorbate by finite differences in the DFT code (85 atoms): 872 s on 16 vCPUs (AMD EPYC)."]}